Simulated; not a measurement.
{"formula": "Sn2P2S6", "space_group": "R-3", "property": "electric field gradients and quadrupole couplings", "method": {"name": "r²SCAN+rVV10", "program": "dft", "known_error": "In our tests on 74 crystals, 83 quadrupole couplings of various elements lay typically 10% from the measured ones, and within 25% four times in five, though small ones can be far off."}, "notes": ["The gradients are for atoms at rest. Vzz is the tensor's principal value of largest size. A coupling is the size of eQVzz/h, for the isotope's tabulated quadrupole moment Q (Stone, IAEA, INDC(NDS)-0833, 2021).", "Spin–orbit coupling is left out, which can move the gradients at and beside Sn. In our tests it moved some heavy elements' by next to nothing, and Bi's in Bi₂Se₃ by over half.", "The remaining notes are on the crystal's structure and ground state.", "The gap in r²SCAN+rVV10 is typically 20 to 30% too narrow, by our tests."], "caution": "The crystal's structure or ground state is in some doubt; see the notes after the results.", "values": {"sites": {"Sn": {"Vzz_1e21_V_per_m2": 0.23, "asymmetry": 0.0}, "P": {"Vzz_1e21_V_per_m2": -0.66, "asymmetry": 0.0}, "S": {"Vzz_1e21_V_per_m2": 16.5, "asymmetry": 0.14, "Vzz_axis": "towards a neighbouring P", "isotope": "33S", "quadrupole_coupling_size_MHz": 27.7, "highest_NQR_line_MHz": 13.9}}}, "structure": {"cell": {"a": 6.586, "c": 19.21}, "sites": [["Sn", "6c", 0, 0, 0.1885], ["P", "6c", 0, 0, 0.4425], ["S", "18f", 0.0746, 0.3271, 0.5866]], "relaxed_in": "r²SCAN+rVV10", "starting_structure": "a calculated one from the Materials Project"}, "ground_state": {"method": "r²SCAN+rVV10", "program": "dft", "energy_above_hull_meV_per_atom": 65, "magnetic_order": "none"}, "notes_on_the_results": {"notes": ["Among the atoms of S, Vzz lies along 3 different directions.", "By Löwdin's projections, S's p orbital along the axis of Vzz holds 1.17 electrons, and the two across it 1.67 each on average. These counts move charge from anions to cations, so they compare only between sites with like neighbours, and to about 0.03 electron. In our tests such counts followed large changes of a gradient, but not always those of about 10%.", "The remaining notes are on the crystal's structure and ground state.", "The crystal lies 65 meV per atom above another structure of this formula, a measured one (COD 7222638) in space group Pc."]}, "run_times": {"this_property": ["r²SCAN+rVV10 single point with electric field gradients (10 atoms, 196 k-points): 18 s on 4 vCPUs (AMD EPYC).", "r²SCAN+rVV10 single point (10 atoms, 196 k-points): 24 s on 4 vCPUs (AMD EPYC).", "Together these used 2.8 vCPU-minutes."]}}